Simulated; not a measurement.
{"material": "amorphous SiO₂/largely crystalline HfO₂ with an oxide layer of 50% Ce and 50% Nb", "family": "dipole layers between amorphous silica and largely crystalline hafnia", "design": {"dopant": "Nb", "codopant": "Ce", "share": 50}, "added_cations_1e14_per_cm2": {"Ce": 3.63, "Nb": 3.63}, "method": "Learned potentials made this structure. NEP89 quenched the two films, and PET-MAD relaxed them, and then, with every mass set to 25 u, melted the middle of the stack at 5000 K, held it at 3200 K for 4.5 ps, cooled it to 1400 K in 9 ps and then to 100 K, and relaxed it. r²SCAN at 500 eV (PAW, Γ point, dipole correction) then relaxed it for up to 12 steps, towards 0.12 eV/Å. Atoms tagged 0 stayed where the potentials put them, and those tagged 2 moved as one body. The undoped stacks' and crystalline oxides' values were calculated beforehand in the DFT code, with the same PAW files. A threshold shift is the vacuum step of a blank, which is the same stack with a layer of HfO₂, less this stack's.", "check_against_measurements": "This method missed its check: for six elements, differences between mean shifts were 0.32 V off, where 0.25 was allowed and predicting no change gives 0.44. That supports a large change's direction, and not its size. The other quantities are unchecked. No measured shift was compared for Ce. No measured shift was compared for Nb.", "limits": "There is no silicon channel, gate metal or fixed charge, and the layer was put at the interface by hand. The potentials have no explicit long-range electrostatics. PET-MAD's energies favour large dipoles more than r²SCAN's do, so it probably exaggerates differences between layers. The slab's free faces can set its gap. The melt's height is fixed by an assumed volume for each oxide, which the added thickness mostly repeats.", "note": "This is one small glass. Its step scatters from glass to glass by 0.6 to 1.2 V, depending on the layer, so only the mean of many is a prediction. A state's shares are as the DFT code divides it among the atoms, and another division would give other shares.", "zero_of_the_shifts": "The blank only adds HfO₂ to HfO₂, which should shift nothing, yet its vacuum step lies 0.26 ± 0.05 V from that of the stack with no layer, for an unknown cause. So the zero of these shifts is unsure by about that much, and those from the blank were mostly more negative than the measured ones.", "threshold_shift_of_all_cells_V": {"mean": -0.477, "standard_error": 0.052, "cells": 123, "mean_from_the_stack_with_no_layer": -0.204}, "r2SCAN": {"vacuum_step_hafnia_less_silica_eV": -0.975, "slab_gap_eV": 1.268, "highest_filled_state_shares": {"Si": 0.0, "O": 0.93, "Hf": 0.04, "Nb": 0.01, "Ce": 0.02}, "lowest_empty_state_shares": {"Si": 0.0, "O": 0.04, "Hf": 0.0, "Nb": 0.0, "Ce": 0.96}, "threshold_shift_V": -1.167, "largest_force_left_eV_per_angstrom": 0.066, "dopants": {"Ce": {"effective_coordination_number": 5.18, "oxygen_bond_angstrom": 2.217, "share_of_its_oxygens_on_Si": 0.21, "share_of_its_oxygens_on_Hf": 0.53}, "Nb": {"effective_coordination_number": 5.35, "oxygen_bond_angstrom": 1.967, "share_of_its_oxygens_on_Si": 0.27, "share_of_its_oxygens_on_Hf": 0.41}}, "Si_O_Si_bridges": 42, "oxygens_on_one_Si": 12, "O_O_bonds": 0}, "structure_from_the_learned_potentials": {"cell_angstrom": [10.5, 10.5, 30.0], "elements": "Si Si O O O Si O Si Si O O Si O O Si O O O O O O Si O O Si Si Si Si O O O Si O O O O Si O Si O O O O O Si O O O Si O O Si O Si O O Si O O O Si O Si O O O O O Si O Si O Hf O Hf O O O O O O O O O Hf Hf Hf Hf O O O O O O O Hf Hf Hf O O O O O Hf Hf O O O O Hf O Hf O O O Hf O Hf Hf O Hf O O Hf O O O O Hf Hf Hf O Hf O O O O O Hf O Hf O O O O Nb O O Ce O O O Ce O O Ce O Nb O Nb O Ce O O Nb O O O O O", "tags": "11010011101110000100101101000010011000100000001101111100010111110011101111111111112121212122211211222122222122221212212212121221212111212111122211111111111111111111111111", "positions_angstrom": [[0.149, 6.413, 13.851], [5.765, 7.53, 9.684], [6.332, 1.3, 5.388], [3.872, 10.384, 18.762], [5.314, 8.679, 8.595], [4.929, 1.329, 6.242], [6.572, 8.173, 10.934], [7.942, 3.407, 10.672], [1.425, 0.559, 12.761], [9.841, 3.925, 7.115], [5.898, 5.444, 13.018], [9.574, 1.252, 14.368], [0.348, 3.527, 11.917], [1.359, 10.039, 5.634], [8.41, 9.022, 7.582], [3.289, 8.158, 5.815], [5.456, 6.79, 6.611], [6.39, 3.261, 11.073], [3.045, 9.826, 7.827], [9.927, 9.384, 7.153], [4.594, 6.557, 10.173], [8.284, 3.799, 7.576], [4.896, 1.598, 12.254], [0.634, 1.361, 13.935], [10.483, 0.13, 6.28], [9.714, 9.146, 12.943], [7.74, 1.018, 6.162], [6.879, 6.454, 7.306], [4.402, 2.863, 6.322], [0.426, 1.409, 7.15], [1.08, 1.184, 11.269], [3.821, 6.833, 6.594], [3.861, 0.31, 5.551], [8.929, 2.585, 13.666], [9.858, 5.016, 13.989], [8.003, 7.577, 6.977], [0.567, 2.962, 7.541], [3.082, 6.84, 8.072], [0.18, 2.445, 10.689], [7.867, 2.301, 7.149], [8.279, 9.181, 9.174], [9.19, 0.723, 5.408], [6.716, 6.516, 8.925], [3.444, 5.372, 5.967], [4.472, 10.071, 8.601], [1.948, 3.514, 6.967], [4.026, 7.598, 18.804], [4.325, 10.465, 10.177], [2.856, 9.693, 6.197], [9.643, 7.633, 13.484], [9.05, 2.153, 10.689], [3.453, 5.823, 9.271], [5.159, 2.979, 14.215], [9.559, 3.878, 12.886], [8.104, 3.951, 9.168], [0.556, 2.949, 9.159], [3.469, 4.04, 6.917], [0.806, 9.51, 12.81], [7.447, 10.14, 6.944], [9.014, 10.327, 13.783], [3.98, 2.615, 17.028], [2.876, 0.328, 13.378], [2.683, 5.894, 12.027], [3.594, 7.121, 12.62], [3.98, 4.497, 8.422], [5.157, 0.792, 7.775], [2.321, 5.71, 10.411], [6.847, 0.245, 10.792], [5.334, 0.266, 11.44], [7.414, 4.981, 6.881], [7.686, 9.373, 10.637], [8.97, 9.163, 11.533], [7.441, 6.592, 20.549], [7.759, 2.544, 18.944], [7.657, 1.236, 20.491], [9.248, 8.288, 17.085], [9.304, 7.686, 20.906], [7.749, 10.481, 18.673], [8.918, 5.855, 17.293], [2.058, 8.85, 16.997], [10.479, 5.174, 19.531], [9.328, 1.148, 15.94], [2.27, 9.575, 24.604], [5.767, 7.879, 20.93], [2.268, 2.89, 23.078], [1.852, 4.098, 18.951], [5.768, 8.139, 23.084], [2.214, 9.229, 19.086], [4.019, 6.736, 22.598], [5.681, 2.732, 20.775], [9.27, 9.571, 24.608], [7.518, 9.258, 22.791], [2.268, 1.514, 24.55], [8.279, 3.436, 16.724], [3.078, 2.395, 18.417], [4.02, 0.225, 24.175], [4.061, 5.954, 17.149], [0.306, 6.576, 17.189], [2.269, 6.765, 24.553], [0.519, 9.258, 22.788], [0.522, 6.737, 22.597], [9.256, 2.51, 21.066], [0.518, 4.008, 22.785], [5.769, 2.891, 23.078], [7.52, 0.224, 24.177], [2.266, 4.323, 24.605], [7.517, 6.738, 22.597], [5.804, 5.399, 20.749], [4.018, 1.487, 22.594], [7.519, 5.474, 24.177], [0.521, 1.486, 22.592], [9.269, 2.89, 23.078], [2.274, 5.356, 20.63], [5.77, 4.319, 24.607], [5.746, 0.276, 20.508], [4.018, 5.474, 24.179], [7.52, 1.486, 22.594], [9.329, 9.126, 19.088], [0.52, 5.474, 24.176], [9.269, 6.761, 24.551], [0.43, 1.34, 20.431], [4.019, 4.009, 22.79], [0.495, 10.345, 18.884], [9.269, 8.14, 23.082], [2.207, 2.692, 20.82], [4.022, 9.261, 22.787], [9.269, 1.51, 24.547], [2.148, 5.975, 17.91], [2.27, 8.141, 23.081], [3.834, 1.34, 20.294], [0.52, 0.225, 24.174], [2.248, 0.156, 20.65], [4.032, 6.388, 20.461], [7.598, 7.828, 19.008], [5.768, 9.568, 24.612], [4.151, 4.795, 19.02], [9.27, 4.321, 24.605], [0.422, 4.432, 17.222], [6.086, 3.971, 19.256], [7.903, 4.942, 19.451], [0.69, 6.638, 20.578], [5.77, 1.509, 24.545], [7.52, 4.009, 22.788], [5.766, 6.76, 24.553], [0.522, 7.809, 18.923], [7.495, 7.308, 16.804], [6.114, 6.009, 17.459], [2.335, 7.949, 20.852], [5.439, 7.566, 13.712], [6.458, 0.82, 14.96], [3.439, 4.458, 12.316], [9.257, 10.484, 20.699], [5.719, 9.201, 18.992], [3.972, 6.99, 15.429], [3.654, 4.105, 16.488], [7.451, 1.45, 16.857], [3.827, 1.465, 15.89], [4.78, 0.865, 14.243], [4.453, 9.508, 14.991], [5.216, 3.805, 12.602], [0.207, 2.692, 18.918], [2.538, 8.776, 15.072], [7.175, 7.21, 14.978], [5.373, 9.779, 12.732], [9.261, 4.004, 18.188], [6.401, 8.85, 16.967], [8.481, 4.444, 11.814], [0.85, 6.874, 15.248], [5.509, 2.609, 17.666], [1.245, 6.169, 12.705]]}, "structure_after_r2SCAN": {"cell_angstrom": [10.5, 10.5, 30.0], "elements": "Si Si O O O Si O Si Si O O Si O O Si O O O O O O Si O O Si Si Si Si O O O Si O O O O Si O Si O O O O O Si O O O Si O O Si O Si O O Si O O O Si O Si O O O O O Si O Si O Hf O Hf O O O O O O O O O Hf Hf Hf Hf O O O O O O O Hf Hf Hf O O O O O Hf Hf O O O O Hf O Hf O O O Hf O Hf Hf O Hf O O Hf O O O O Hf Hf Hf O Hf O O O O O Hf O Hf O O O O Nb O O Ce O O O Ce O O Ce O Nb O Nb O Ce O O Nb O O O O O", "tags": "11010011101110000100101101000010011000100000001101111100010111110011101111111111112121212122211211222122222122221212212212121221212111212111122211111111111111111111111111", "positions_angstrom": [[0.039, 6.372, 13.721], [5.759, 7.525, 9.681], [6.332, 1.3, 5.388], [3.622, 10.586, 18.546], [5.314, 8.679, 8.595], [4.929, 1.329, 6.242], [6.556, 8.197, 10.921], [7.902, 3.373, 10.647], [1.337, 0.5, 12.672], [9.841, 3.925, 7.115], [5.841, 5.561, 12.831], [9.547, 1.173, 14.394], [0.305, 3.461, 11.903], [1.359, 10.039, 5.634], [8.41, 9.022, 7.582], [3.289, 8.158, 5.815], [5.456, 6.79, 6.611], [6.343, 3.244, 11.006], [3.045, 9.826, 7.827], [9.927, 9.384, 7.153], [4.592, 6.548, 10.166], [8.284, 3.799, 7.576], [4.798, 1.646, 12.195], [0.601, 1.245, 13.923], [10.483, 0.13, 6.28], [9.629, 9.101, 12.909], [7.74, 1.018, 6.162], [6.879, 6.454, 7.306], [4.402, 2.863, 6.322], [0.426, 1.409, 7.15], [0.975, 1.114, 11.2], [3.821, 6.833, 6.594], [3.861, 0.31, 5.551], [8.902, 2.471, 13.618], [9.818, 4.953, 13.959], [8.003, 7.577, 6.977], [0.567, 2.962, 7.541], [3.082, 6.84, 8.072], [0.123, 2.413, 10.651], [7.867, 2.301, 7.149], [8.279, 9.181, 9.174], [9.19, 0.723, 5.408], [6.716, 6.516, 8.925], [3.444, 5.372, 5.967], [4.472, 10.071, 8.601], [1.948, 3.514, 6.967], [3.845, 7.779, 18.588], [4.226, 10.474, 10.154], [2.856, 9.693, 6.197], [9.505, 7.532, 13.236], [8.997, 2.114, 10.645], [3.45, 5.821, 9.26], [5.306, 3.073, 14.143], [9.517, 3.794, 12.875], [8.104, 3.951, 9.168], [0.556, 2.949, 9.159], [3.469, 4.04, 6.917], [0.728, 9.442, 12.752], [7.447, 10.14, 6.944], [9.026, 10.182, 13.938], [3.8, 2.832, 16.825], [2.815, 0.292, 13.202], [2.631, 5.881, 11.985], [3.484, 7.167, 12.535], [3.98, 4.497, 8.422], [5.157, 0.792, 7.775], [2.297, 5.698, 10.37], [6.733, 0.29, 10.692], [5.241, 0.305, 11.389], [7.414, 4.981, 6.881], [7.613, 9.439, 10.595], [8.865, 9.385, 11.549], [7.209, 6.839, 20.352], [7.552, 2.798, 18.713], [7.38, 1.493, 20.265], [8.963, 8.481, 16.84], [9.069, 7.938, 20.686], [7.466, 10.714, 18.395], [8.762, 6.041, 17.225], [1.801, 8.97, 16.797], [10.307, 5.353, 19.385], [9.239, 1.226, 15.953], [2.027, 9.834, 24.381], [5.532, 8.133, 20.709], [2.025, 3.15, 22.856], [1.683, 4.308, 18.815], [5.524, 8.399, 22.862], [1.959, 9.459, 18.875], [3.775, 6.995, 22.376], [5.475, 2.973, 20.538], [9.026, 9.83, 24.386], [7.274, 9.517, 22.569], [2.024, 1.774, 24.328], [8.232, 3.662, 16.524], [2.882, 2.598, 18.191], [3.777, 0.484, 23.953], [3.897, 6.139, 17.014], [0.157, 6.736, 17.026], [2.025, 7.024, 24.331], [0.275, 9.517, 22.566], [0.278, 6.996, 22.375], [9.008, 2.754, 20.829], [0.275, 4.267, 22.563], [5.525, 3.151, 22.856], [7.276, 0.483, 23.954], [2.023, 4.582, 24.382], [7.273, 6.997, 22.375], [5.581, 5.645, 20.527], [3.774, 1.746, 22.372], [7.275, 5.734, 23.955], [0.277, 1.745, 22.37], [9.025, 3.15, 22.856], [2.056, 5.617, 20.474], [5.526, 4.578, 24.385], [5.495, 0.515, 20.272], [3.775, 5.734, 23.957], [7.276, 1.746, 22.371], [9.069, 9.366, 18.852], [0.276, 5.733, 23.954], [9.026, 7.021, 24.329], [0.181, 1.547, 20.23], [3.775, 4.268, 22.568], [0.25, 10.556, 18.679], [9.025, 8.4, 22.86], [1.981, 2.943, 20.597], [3.778, 9.52, 22.564], [9.025, 1.77, 24.324], [1.978, 6.192, 17.748], [2.026, 8.4, 22.859], [3.616, 1.571, 20.07], [0.276, 0.484, 23.952], [2.01, 0.405, 20.426], [3.81, 6.618, 20.275], [7.376, 8.044, 18.79], [5.524, 9.828, 24.39], [3.89, 4.976, 18.868], [9.026, 4.58, 24.383], [0.27, 4.64, 17.083], [5.893, 4.264, 19.004], [7.742, 5.153, 19.361], [0.461, 6.881, 20.375], [5.526, 1.768, 24.323], [7.276, 4.268, 22.566], [5.522, 7.019, 24.331], [0.254, 8.021, 18.706], [7.332, 7.411, 16.671], [5.932, 5.99, 17.428], [2.091, 8.206, 20.62], [5.338, 7.619, 13.627], [6.348, 0.779, 14.842], [3.402, 4.47, 12.314], [8.974, 10.72, 20.448], [5.475, 9.416, 18.751], [3.83, 7.124, 15.263], [3.486, 4.316, 16.276], [7.286, 1.774, 16.621], [3.692, 1.673, 15.68], [4.677, 0.934, 14.148], [4.264, 9.639, 14.918], [5.222, 3.876, 12.53], [0.014, 2.876, 18.716], [2.37, 8.86, 14.881], [7.059, 7.151, 14.838], [5.304, 9.802, 12.658], [9.093, 4.199, 18.107], [6.041, 8.761, 16.739], [8.429, 4.373, 11.824], [0.691, 6.979, 15.081], [5.322, 2.826, 17.466], [1.174, 6.117, 12.627]]}, "run_times": ["melt and quench of 2 cells with the learned potential PET-MAD, 64 runs (170 atoms): 2,594 to 6,460 s each on 4 vCPUs (AMD EPYC, Intel Xeon).", "r²SCAN relaxation, 128 runs (170 atoms): 470 to 13,228 s each on 16 vCPUs (AMD EPYC, Intel Xeon).", "HSE06 single point, 4 runs (170 atoms): 803 to 1,091 s each on 16 vCPUs (AMD EPYC)."]}